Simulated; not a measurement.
{"property": "binding of a point defect to a dislocation", "host": "InP", "host_structure": "zinc-blende", "dislocation": "perfect 60° dislocation", "burgers_vector": "1/2⟨110⟩, 4.18 Å long", "line": "⟨110⟩", "glide_plane": "{111}", "core": "In core", "form": "glide set, with a 5/7 ring and a single period (rings as seen along the line)", "defect": "B in place of In", "series": ["Substitutes for In, and its vacancy, at the perfect 60° dislocation (In core) in InP, by defect", "B in place of In at the dislocations of InP, by dislocation"], "definition": "The defect's energy in the perfect crystal less that at its best place found at the core, each over the same cell without it, so that a positive value means attraction. The defect is defined by the atoms added and removed, and may take any shape. The main value has the Fermi level at the middle of each method's own gap, and on each side the charge that HSE06 makes stable there, among those found. The cores' own bands keep their filling.", "cell": "A periodic cell of 576 atoms, 16.7 Å long along the line, has two straight dislocations of opposite sign. Each lies 20 Å from the nearest other, and the cell was strained to cancel its mean stress, except along the line. They were begun undissociated, and the cell is too small for widely split partials. The two cores are chemically unlike, and can carry opposite charges, which shifts each one's electrostatic potential. One dislocation takes the defect.", "method": "Plane-wave PAW DFT in our DFT code, at 0 K, with no vibrations or spin–orbit coupling. Every run has a cutoff of 330 eV (the middle of its fade, and below the program's default for many elements) and Gaussian smearing of 0.01 eV. r²SCAN relaxed the structures, at its own lattice. The values in HSE06 and a dielectric-dependent r²SCAN hybrid (10.3% exact exchange, which is 1/ε∞ in r²SCAN) are single points on those. Each supercell's energy follows our DFT code's search for lower electronic states, magnetic ones included. The reference is a perfect supercell of 576 atoms with the same length along the line. Forces are under 0.02 eV/Å, at the k-point (¼, ¼, ¼). Charged cells have Kumagai and Oba's correction, with r²SCAN's static permittivity (a mean of 12.7), and the two cells are aligned by the potential at the atoms farthest from the cores. A charge counts only where our own test finds its carriers bound to the defect, and not spread through the cell or along a core. A carrier that only a hybrid's own relaxation would trap is missed.", "search": "At the core the learned potential PET-MAD made 56 relaxations, from unlike sites and from random leaps. At each charge of the main search another learned potential relaxed 36 starts. DFT relaxed 21 structures: the lowest of those and some sites picked for their strain or bonding, and at other charges its own lowest and some with a bond opened. The perfect crystal was searched likewise, with 4 in DFT.", "known_errors": "This kind of calculation missed its small check against measurements. In Si, r²SCAN binds neutral O 44% and neutral B 90% more strongly than measured, and neutral Au 53% more weakly, though measurements average over sites. A weaker check of sites, mostly against images of nitride alloys, passed with 9 of 10: in eight cases in GaN, AlN and diamond (four from one experiment) r²SCAN puts the solute on the observed side of the core, as its size alone would, and in GaN it picks the dislocation that gathers more Al, but not the one that gathers more Mg. Binding energies in other hosts, and the charge levels, are unchecked. In 15 repeats, a cell with 1.8 times the atoms changed r²SCAN's binding by 0.025 eV (3%) on average, and by up to 0.08 eV (20%) for a charged dopant in GaAs. In 5, a longer line changed it by 0.016 eV (1%) on average. In 29 random cases, two searches from different seeds, one twice as wide and neither with exchanges of atoms, gave main values within 0.05 eV in 25. For a vacancy and an interstitial in SiC they differed by 0.6 and 0.7 eV (19 and 66%). In 6 cases the energy at some charge differed by over 0.1 eV, so the other charges and the levels are less sure. On 67 bindings in 14 semiconductors, r²SCAN in VASP differed by 0.024 eV (2%) on average, and at most by 0.18 eV (43%), for Cu in InP. That leaves out five in which VASP ended in another spin state, and those in which it gave no value. In 58 tests of r²SCAN, PBEsol and RPBE on small cells, these settings gave forces within 0.5% of those at 600 eV with the default cores.", "charge": {"at_the_core": 0, "in_the_perfect_crystal": 0}, "binding_energy_eV": {"r²SCAN": 0.95, "HSE06": 1.02, "dielectric-dependent r²SCAN hybrid": 1.0}, "agreement": "All find attraction. They span 0.07 eV, or 7% of their mean size.", "by_charge": {"+2": {"r²SCAN at the core": "leaves holes in a band", "r²SCAN in the perfect crystal": "leaves holes in a band"}, "0": {"r²SCAN at the core": "4 P at 2.02–2.10 Å, 0.0 μB", "r²SCAN in the perfect crystal": "4 P at 2.09 Å, 0.0 μB", "binding_eV": {"r²SCAN": 0.95, "HSE06": 1.02}}, "−1": {"r²SCAN at the core": "4 P at 2.02–2.06 Å, 1.0 μB, but not stable while the clean core is neutral, so the core itself may hold these carriers", "r²SCAN in the perfect crystal": "not calculated"}, "−2": {"r²SCAN at the core": "4 P at 2.01–2.06 Å, 0.0 μB, but not stable while the clean core is neutral, so the core itself may hold these carriers", "r²SCAN in the perfect crystal": "leaves electrons in a band"}}, "charge_levels": {"about": "Transitions between the charges that count, in eV above the perfect crystal's valence edge, so with no shallow, hydrogen-like ones. HSE06 has only the charges that r²SCAN makes stable, or nearly so, in or near its gap, at the core or in the crystal. The core's are given only within the window in which the clean core stays neutral, as judged by the clean array's bands and by opening or forming a bond to trap two carriers, with like trials of one.", "r²SCAN": {"crystal's_gap": 1.03, "in_the_perfect_crystal": "none found", "window": [0.22, 0.89], "at_the_core": "none found", "binding_eV_with_the_Fermi_level_at_the_window's_ends": [0.95, 0.95]}, "HSE06": {"crystal's_gap": 1.36, "in_the_perfect_crystal": "none found", "window": [0.24, 1.2], "at_the_core": "none found", "binding_eV_with_the_Fermi_level_at_the_window's_ends": [1.02, 1.02]}}, "by_place": {"about": "r²SCAN's binding at each unlike place that it relaxed, with the charge 0 there and in the perfect crystal.", "columns": ["x from the core's middle (Å)", "y", "the clean site's volume (% over the crystal's)", "nearest atoms", "binding (eV)"], "rows": [[2.0, 4.3, -5.2, "4 P at 2.02–2.10 Å", 0.95], [-1.6, 4.4, -5.5, "4 P at 2.03–2.06 Å", 0.89], [-0.2, 1.4, 22.7, "2 P + 1 In at 1.91–2.38 Å", 0.66], [2.7, 1.0, 2.7, "3 P + 1 In at 2.01–2.37 Å", 0.62], [-9.7, -9.6, 0.0, "4 P at 2.08–2.10 Å", 0.01, "between the dislocations"]]}, "structures_in_r²SCAN": {"about": "Of the main states. Atoms are given in Å from the guest, with z along the line, and at the core y normal to {111}. The crystal's nearest neighbours are 2.56 Å apart. A Löwdin charge depends on its basis, and suits only a comparison of the two places.", "clean_core": {"period_ang": 4.18, "in_8.35_ang_of_line": {"rings_of_3_4_5_or_7_atoms": {"5": 2, "7": 6}, "atoms_without_their_four_usual_neighbours": {"In bonded to 1 In and 2 P": 2, "In bonded to 1 In and 3 P": 2}}, "shortest_and_longest_bonds_ang": {"In–P": [2.48, 2.73], "In–In": [2.75, 2.75]}, "least_and_greatest_bond_angle_deg": [92, 144]}, "at_the_core": {"ang_from_the_core's_middle": 4.7, "side": "the extra half-plane's (compressed)", "clean_site's_Voronoi_volume_percent_over_the_crystal's": -5.2, "clean_site's_neighbours": {"P": 4}, "electron's_potential_energy_at_the_clean_site_over_the_far_atoms'_eV": 0.16, "nearest_atoms": "4 P at 2.02–2.10 Å", "ang_off_its_site": 0.07, "host_atoms_that_moved_over_0.3_bonds": 0, "Lowdin_charge_e": -0.39, "moment_added_to_the_cell_muB": 0.0, "atoms": ["B 0.00 0.00 0.00", "P -1.90 -0.69 0.05", "P 0.03 2.03 0.00", "P 0.96 -0.72 1.64", "P 0.91 -0.72 -1.75", "In -1.92 -3.11 0.90", "In 0.66 -3.28 1.77", "In 3.43 -0.14 1.81", "In -3.35 -0.02 -1.95", "In -1.10 3.17 -1.99", "In 2.37 3.10 -0.10", "In -1.10 3.17 2.04", "In 0.58 -3.25 -2.18", "In -3.37 -0.02 2.11", "In 0.05 -0.01 3.99", "In 3.38 -0.15 -2.19", "In 0.03 -0.01 -4.08"]}, "in_the_perfect_crystal": {"nearest_atoms": "4 P at 2.09 Å", "ang_off_its_site": 0.0, "host_atoms_that_moved_over_0.3_bonds": 0, "Lowdin_charge_e": -0.35, "moment_added_to_the_cell_muB": 0.0, "relaxation_volume_from_the_cell's_pressure_ang3": -37.3, "atoms": ["B 0.00 0.00 0.00", "P 0.00 2.09 0.00", "P -1.97 -0.70 0.00", "P 0.98 -0.70 1.71", "P 0.98 -0.70 -1.71", "In -1.16 3.27 2.02", "In -3.47 0.00 2.02", "In -1.16 3.27 -2.02", "In -3.47 0.00 -2.02", "In 2.33 3.28 0.00", "In 3.49 0.01 2.01", "In -2.31 -3.29 0.00", "In 1.16 -3.29 2.01", "In 1.16 -3.29 -2.01", "In 3.49 0.01 -2.01", "In -0.01 0.00 4.04", "In -0.01 0.00 -4.04"]}}, "run_times": ["r²SCAN relaxation of the host alone in the dipole's cell, with a search for lower electronic states, in our DFT code (576 atoms): 53 s on one H200.", "a search of a defect's sites and shapes, with the learned potential PET-MAD, 2 runs (576 atoms): 118 to 284 s each on 16 vCPUs (AMD EPYC 9755, Intel Xeon).", "r²SCAN relaxation of the defect in the dipole's cell, with a search for lower electronic states, in our DFT code, 21 runs (576 atoms): 50 to 423 s each on one H100.", "relaxations with a learned potential, and not DFT, 7 runs (576 atoms): 4 to 8 s each on one shared H100.", "r²SCAN relaxation of the host after the guest has left, in the dipole's cell, with a search for lower electronic states, in our DFT code, 4 runs (576 atoms): 57 to 74 s each on one H100.", "HSE06 single point of the defect in the dipole's cell, with a search for lower electronic states, in our DFT code, 3 runs (576 atoms): 122 to 124 s each on one H100.", "HSE06 single point of the host alone in the dipole's cell, with a search for lower electronic states, in our DFT code (576 atoms): 116 s on one H100.", "r²SCAN relaxation of carriers that the clean core traps, in the dipole's cell, with a search for lower electronic states, in our DFT code, 6 runs (576 atoms): 145 to 476 s each on one H100.", "HSE06 single point of carriers that the clean core traps, in the dipole's cell, with a search for lower electronic states, in our DFT code, 3 runs (576 atoms): 125 to 128 s each on one H100.", "dielectric-dependent r²SCAN hybrid single point of the defect in the dipole's cell, with a search for lower electronic states, in our DFT code (576 atoms): 155 s on one H100.", "dielectric-dependent r²SCAN hybrid single point of the host alone in the dipole's cell, with a search for lower electronic states, in our DFT code (576 atoms): 153 s on one H100.", "r²SCAN relaxation of the host alone in the perfect supercell, with a search for lower electronic states, in our DFT code (576 atoms): 46 s on one H100.", "r²SCAN relaxation of the defect in the perfect supercell, with a search for lower electronic states, in our DFT code (576 atoms): 49 s on one H100.", "r²SCAN relaxation of the defect in the perfect supercell, with a search for lower electronic states, in our DFT code, 3 runs (576 atoms): 51 to 69 s each on one H200.", "HSE06 single point of the defect in the perfect supercell, with a search for lower electronic states, in our DFT code (576 atoms): 106 s on one H200.", "HSE06 single point of the host alone in the perfect supercell, with a search for lower electronic states, in our DFT code (576 atoms): 111 s on one H200.", "dielectric-dependent r²SCAN hybrid single point of the defect in the perfect supercell, with a search for lower electronic states, in our DFT code (576 atoms): 152 s on one H200.", "dielectric-dependent r²SCAN hybrid single point of the host alone in the perfect supercell, with a search for lower electronic states, in our DFT code (576 atoms): 148 s on one H200."]}